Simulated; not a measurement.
{"formula": "Y4CuTeSe2", "space_group": "P2/m", "property": "plasma frequency and Fermi velocity", "method": {"name": "r²SCAN+rVV10", "program": "The DFT code and BoltzTraP2 26.3.1", "known_error": "In our tests on 28 metals, its plasma frequencies missed the measured ones by 13% in the median and were mostly too high, most of all in the magnets Fe and FeSn, at 1.7 and 2.6 times the measured."}, "notes": ["BoltzTraP2 interpolated the bands from 767 irreducible k-points. The sums over the Fermi surface are at 300 K, without spin–orbit coupling. The plasma frequency is Drude's, unscreened. All electrons are taken to have one mean free path λ, which isn't calculated. Correlations that make electrons heavier are left out."], "structure": {"cell": {"a": 7.211, "b": 4.027, "c": 7.254, "beta": 108.19}, "sites": [["Y", "2m", 0.2293, 0, 0.7429], ["Y", "2n", 0.2303, 0.5, 0.2425], ["Cu", "1a", 0, 0, 0], ["Te", "1e", 0.5, 0.5, 0], ["Se", "1f", 0, 0.5, 0.5], ["Se", "1g", 0.5, 0, 0.5]], "relaxed_in": "r²SCAN+rVV10", "starting_structure": "a calculated one from the Alexandria database"}, "values": {"plasma_frequency_eV": 2.89, "rms_fermi_velocity_1e5_m_per_s": 3.86, "resistivity_times_mean_free_path_1e-16_ohm_m2": 24.4, "lowest_plasma_frequency_eV": 2.46, "highest_plasma_frequency_eV": 3.16, "resistivity_times_mean_free_path_along_best_axis_1e-16_ohm_m2": 20.5, "resistivity_times_mean_free_path_along_worst_axis_1e-16_ohm_m2": 32.9}, "ground_state": {"method": "r²SCAN+rVV10", "program": "dft", "energy_above_hull_meV_per_atom": 67, "magnetic_order": "none"}, "notes_on_the_results": {"notes": ["The plasma frequency is 3.16 eV at 8° from the normal to the bc plane, 3.00 along b and 2.46 at 8° from c, with a root mean square of 2.89. On their own k-mesh, these sums have 0.53 states per eV and atom at the Fermi level.", "The resistivity times λ is 20.5 × 10⁻¹⁶ Ω m² at 2° from the normal to the bc plane, 23.0 along b and 32.9 at 2° from c, with a harmonic mean of 24.4."]}, "run_times": {"this_property": ["r²SCAN+rVV10 single point with band energies, 5 runs (8 atoms, 240 k-points): from 11 s (bands at 288 k-points) to 37 s (bands at 767 k-points) on 16 vCPUs, summing to 1.8 min.", "BoltzTraP2, band interpolation and Boltzmann transport, 3 runs (8 atoms, 4 bands): from 3 s (113 irreducible k-points) to 4 s (767 irreducible k-points) on 4 vCPUs (AMD EPYC), summing to 10 s.", "Together these used 29 vCPU-minutes."]}}